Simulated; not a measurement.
{"title": "The binding of C–F pairs in Ir", "host": {"structure": "face-centred cubic", "space_group": "Fm-3m (225)", "sites_in_the_supercell": 108, "its_shortest_side_Å": 11.6}, "method": "Plane-wave PAW DFT in VASP 6.6.1, at 0 K and with no zero-point energy, in one periodic supercell of the ideal crystal. The learned potential PET-MAD proposed starts, and r²SCAN relaxed them. PBEsol and RPBE are single points on those structures, scaled to each one's own volume, and might themselves prefer others. All three share r²SCAN's corrections for a denser k-mesh and for elastic images. Relaxations were at a fixed lattice, at 420 eV on a 2×2×2 shifted mesh. The pairs' began shaken, and any symmetry that they nearly ended with was then made exact. The guests' values are from final single points at 500 eV, on a 4×4×4 shifted mesh, with Gaussian smearing of 0.2 eV extrapolated to none. The denser mesh is 6×6×6 shifted, with r²SCAN's density held, so VASP warns of its stress and forces, which aren't used. The potential relaxed 40 placings of the pair, and r²SCAN 5 of those: the nearest few, and the potential's lowest. So a lower form, or a bound one further apart, can have been missed. Sites are compared without the correction for images, with a replaced atom going to the bulk. No run with a guest had spin.", "definitions": "A binding energy is the total energy of the two lone guests' cells, less that of the pair's cell and the perfect one, so it's positive where they attract. It's corrected for each cell's elastic energy with its periodic images, by point dipoles in an anisotropic continuum, from r²SCAN's stresses and stiffness in all three methods. Each guest is on the site that r²SCAN found lowest for it alone, of those listed as tried, and may shift in a pair. Only the lowest place of each sort is given, and another, such as a second kind of void, can lie within 0.03 eV. The host lacks only the atoms that the guests replace. No further vacancy, antisite or third guest takes part, and nothing precipitates, though any of those may lie far lower. Spins are collinear, with no spin–orbit coupling. A relaxation volume is that by which the free crystal would swell, and a moment is that in the atom's own sphere. A guest's neighbours are the host's atoms up to 0.35 Å beyond its nearest. A lone guest's offset of under 0.1 Å from its site may only be left from a shaken start.", "lab_check": "Pairs of a substitutional and an interstitial guest missed our mark against measurements. For O with Ti, V and Ta in Nb, r²SCAN binds too weakly by 0.19, 0.14 and 0.24 eV (27, 25 and 80%), so its mean error is 37% of their mean binding, where the mark was 30%. The signs and the order are right. Those measurements (Lauf and Altstetter, Acta Metall. 27, 1979) rest on a model of trapping in alloys of a few per cent. No other host, and no interstitial but O, was checked.", "known_errors": "The cell's size is probably the largest error. Going from 108 to 256 atoms moved r²SCAN's binding energy of the closest pair by 0.004 eV (2%) for Al–Al in Cu and 0.005 (10%) for Cu–Cu in Al, but by 0.08 (48%) for Ti–O in Al, whose greatest fell by 0.06 (60%). So one of under about 0.1 eV may be the cell's, even where the methods agree. Relaxing at the coarser settings can leave 0.02 eV, which is 20% of a weak binding of 0.1 eV. In five cases, denser meshes moved r²SCAN's by up to 0.024 eV (at most 14% of a case's largest), and the other two methods', with the shared correction, by up to 0.04 (at most 42%). In two, a higher cutoff with harder datasets moved them by up to 0.008 eV (5%). Those tests moved a lone guest's relaxation volume by up to 1.3 Å³ (20%). A harder search with the same potential, from another seed, found no lower pair in 6 of 6 cases. All these tests were in Al or Cu, but for one of the self-consistent mesh in Mo. Halving the smearing moves a binding energy by 0.005 eV on average (5% of a weak one), and by up to 0.025. No second code has repeated these values.", "host's_volume_per_atom_Å³": {"r²SCAN": 14.3, "PBEsol": 14.09, "RPBE": 14.69}, "lone_guests_in_r²SCAN": {"C": {"site": "between the sites", "other_sites_tried_eV_above_it": {"off-centre in a vacancy of Ir": 0.56}, "neighbours_Å": "6 Ir at 2.03", "Bader_charge": -0.61, "relaxation_volume_Å³": 8.3, "principal_elastic_dipoles_eV": [19.7, 19.7, 19.7]}, "F": {"site": "off-centre in a vacancy of Ir", "other_sites_tried_eV_above_it": {"between the sites": 2.32}, "neighbours_Å": "3 Ir at 2.28", "off_its_site_Å": 0.66, "Bader_charge": -0.65, "relaxation_volume_Å³": -1.3, "principal_elastic_dipoles_eV": [-6.5, -1.2, -1.2]}}, "pairs": [{"distance_Å": 1.33, "binding_energy_eV": {"r²SCAN": 1.272, "PBEsol": 1.163, "RPBE": 1.032}, "of_which_the_corrections_eV": {"for_images": -0.015, "to_the_densest_mesh": -0.052}, "r²SCAN": {"shared_neighbours": 3, "change_in_relaxation_volume_Å³": -1.8, "host's_largest_move_Å": 0.1, "C": {"neighbours_Å": "3 Ir at 1.94", "Bader_charge": 0.29}, "F": {"neighbours_Å": "3 Ir at 2.66, 6 Ir at 2.78, 3 Ir at 2.86", "off_its_site_Å": 0.12, "Bader_charge": -0.75}}}, {"distance_Å": 1.36, "binding_energy_eV": {"r²SCAN": 1.458, "PBEsol": 1.472, "RPBE": 1.226}, "of_which_the_corrections_eV": {"for_images": -0.019, "to_the_densest_mesh": -0.043}, "r²SCAN": {"shared_neighbours": 4, "change_in_relaxation_volume_Å³": -3.4, "host's_largest_move_Å": 0.06, "C": {"neighbours_Å": "4 Ir at 2.06", "Bader_charge": 0.18}, "F": {"neighbours_Å": "4 Ir at 2.65, 4 Ir at 2.79, 4 Ir at 2.84", "off_its_site_Å": 0.17, "Bader_charge": -0.73}}}, {"distance_Å": 2.44, "binding_energy_eV": {"r²SCAN": 1.098, "PBEsol": 1.035, "RPBE": 0.961}, "of_which_the_corrections_eV": {"for_images": -0.012, "to_the_densest_mesh": -0.009}, "r²SCAN": {"shared_neighbours": 0, "change_in_relaxation_volume_Å³": -1.1, "host's_largest_move_Å": 0.09, "C": {"neighbours_Å": "4 Ir at 2.00, 1 Ir at 2.04", "Bader_charge": -0.51}, "F": {"neighbours_Å": "2 Ir at 2.22, 1 Ir at 2.38", "off_its_site_Å": 0.7, "Bader_charge": -0.65}}}, {"distance_Å": 3.89, "binding_energy_eV": {"r²SCAN": 0.443, "PBEsol": 0.427, "RPBE": 0.413}, "of_which_the_corrections_eV": {"for_images": -0.008, "to_the_densest_mesh": -0.001}, "r²SCAN": {"shared_neighbours": 0, "change_in_relaxation_volume_Å³": -0.2, "host's_largest_move_Å": 0.13, "C": {"neighbours_Å": "3 Ir at 2.01, 3 Ir at 2.06", "Bader_charge": -0.62}, "F": {"neighbours_Å": "3 Ir at 2.30", "off_its_site_Å": 0.62, "Bader_charge": -0.66}}}, {"distance_Å": 4.77, "binding_energy_eV": {"r²SCAN": 0.13, "PBEsol": 0.118, "RPBE": 0.101}, "of_which_the_corrections_eV": {"for_images": -0.01, "to_the_densest_mesh": -0.013}, "r²SCAN": {"shared_neighbours": 0, "change_in_relaxation_volume_Å³": -0.4, "host's_largest_move_Å": 0.2, "C": {"neighbours_Å": "4 Ir at 2.03, 1 Ir at 2.05, 1 Ir at 2.08", "Bader_charge": -0.6}, "F": {"neighbours_Å": "1 Ir at 2.27, 1 Ir at 2.28, 1 Ir at 2.32", "off_its_site_Å": 0.64, "Bader_charge": -0.65}}}], "greatest_binding_energy_of_these_eV": {"r²SCAN": 1.458, "PBEsol": 1.472, "RPBE": 1.226}, "the_methods'_agreement": {"r²SCAN's_lowest_form_within_0.15_Å_of_the_closest": "attracts in r²SCAN, PBEsol and RPBE", "each_method's_lowest_form": "attracts in r²SCAN, PBEsol and RPBE", "methods_that_prefer_another_form_than_r²SCAN's_by_over_0.02_eV": "none"}, "pairing_constant": {"about": "The number of pairs over the product of the lone guests' numbers, all three counted per host atom, in a dilute solution at equilibrium. It's summed over the listed forms that bind, each by its number of orientations, and has no vibrational or magnetic entropy, so it's good only to an order of magnitude at best. It's less sure where a lone guest rattles on its site, as F does in Cu, whose 24 orientations could as well count as one. The guests may not move fast enough to reach it.", "log10_at_100_°C": {"r²SCAN": 19.6, "PBEsol": 19.8, "RPBE": 16.4}, "log10_at_400_°C": {"r²SCAN": 10.8, "PBEsol": 10.9, "RPBE": 9.1}}, "atoms_near_r²SCAN's_lowest_pair_Å": "C 0.00 0.00 0.00; F 0.00 -1.36 0.00; Ir -1.93 0.73 0.00; Ir 0.00 0.73 -1.93; Ir 1.93 0.73 0.00; Ir 0.00 0.73 1.93; Ir -1.96 -3.15 0.00; Ir 0.00 -3.15 -1.96; Ir 1.96 -3.15 0.00; Ir 0.00 -3.15 1.96; Ir 0.00 2.73 0.00; Ir -1.97 -1.22 -1.97; Ir -1.97 -1.22 1.97; Ir 1.97 -1.22 -1.97; Ir 1.97 -1.22 1.97", "doubts": ["Some of these results are doubtful; see the notes after them."], "notes_on_the_results": {"doubts": ["Alone, F is in effect an interstitial bound to a vacancy, so part of a binding may be to the vacancy.", "r²SCAN's binding energy is still +0.13 eV in the farthest form, so further shells, and the guests' periodic images, may matter too."]}, "run_times": ["a reference's energy against its size, by r²SCAN in VASP (1 atoms): 72 s on 32 vCPUs (AMD EPYC).", "a reference's energy against its size, by PBEsol in VASP (1 atoms): 39 s on 32 vCPUs (AMD EPYC).", "a reference's energy against its size, by RPBE in VASP (1 atoms): 39 s on 32 vCPUs (AMD EPYC).", "a relaxation by r²SCAN at the quick settings, in VASP, 14 runs (108 to 109 atoms): 676 to 4,216 s each on 32 vCPUs (AMD EPYC, Intel Xeon).", "the strained host, for its stiffness, by r²SCAN in VASP, 6 runs (1 atoms): 313 to 358 s each on 32 vCPUs (AMD EPYC, Intel Xeon).", "tests of the perfect cell for a distortion and a moment, by r²SCAN in VASP (108 atoms): 4,508 s on 32 vCPUs (AMD EPYC).", "a single point by r²SCAN at the final settings, and on a denser mesh with its density held, in VASP, 10 runs (108 to 109 atoms): 1,880 to 24,604 s each on 32 vCPUs (AMD EPYC, Intel Xeon).", "a search with the learned potential PET-MAD, 9 runs: 23 to 297 s each on 8 vCPUs (AMD EPYC, Intel Xeon).", "a single point by PBEsol at the final settings, in VASP, 8 runs (108 to 109 atoms): 328 to 5,468 s each on 32 vCPUs (AMD EPYC, Intel Xeon).", "a single point by RPBE at the final settings, in VASP, 8 runs (108 to 109 atoms): 547 to 5,186 s each on 32 vCPUs (AMD EPYC, Intel Xeon)."]}